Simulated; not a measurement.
{"formula": "FeCl3", "space_group": "P312", "property": "lattice thermal conductivity", "of": {"temperature_K": 300}, "method": {"name": "the phonons' Boltzmann equation with three-phonon, four-phonon and isotope scattering but none by spins, and wave-like tunnelling between branches, on forces from r²SCAN+U+rVV10", "program": "The DFT code, phono3py 4.13 and FourPhonon 1.3, with our own scripts for the force constants", "known_error": "In our test of r²SCAN+rVV10 near 300 K on 14 crystals of layers or chains, and none of molecules, it was typically a factor of 1.4 from the measured value, and mostly too high. None of those was a metal or a magnet, or held hydrogen."}, "notes": ["The conductivity is a mean over directions, for the perfect lattice as it is at 0 K, whether or not that survives to this temperature.", "The force constants were fitted to the forces in 30 randomly displaced supercells, with Born charges found by perturbation theory with PBEsol+U, on the crystal as relaxed in that, with a U of 3.5 eV on Fe.", "Across weak bonds the value is the least sure: in three layered crystals, other random supercells moved it by 11 to 24%, and the ratio of the best direction to the worst by up to 37%.", "The forces are those of the antiferromagnetic state that was calculated, at 0 K. Heat that the spins carry is left out, and so is their scattering of phonons. That scattering would lower the lattice's part, above all where the spins are disordered. In our test at 300 K, MnF₂, MnO and MnTe, and NiO and Fe₂O₃ with a U, came out at 0.7 to 1.4 times their measured conductivities, but Cr₂O₃ at 3.4 times.", "The strongest bonds set the cubic forces' share, which says little of a loosely held atom.", "The carriers' medians are weighted by the heat that each mode carries, and that of the free path needn't be the product of the other two. These medians follow whichever modes still carry the heat, so more scattering can raise them.", "The carriers' speed along a direction is only its part that way, and the figures that name no direction are of the mean.", "Branches are counted from the lowest at each wavevector.", "The phonons' mesh has 243 wavevectors, and a listed mode's share of the heat is that of all its equivalent wavevectors together. The modes nearest Γ also stand for the longer waves that the mesh misses, so their shares, and those of the lowest frequencies, depend on the mesh.", "Tunnelling between branches is in the conductivity, and is left out of the shares of the heat and of the medians.", "An element's sites are numbered in the order in which the structure lists them.", "The heat capacity and the diffusivity too are the vibrations' alone.", "Wavevectors q are in the reciprocal axes of the conventional cell.", "The remaining notes are on the crystal's structure and ground state.", "In our tests on five chlorides and bromides, the gap in r²SCAN with a U was up to 1.5 eV too narrow.", "r²SCAN+U+rVV10 can choose the wrong magnetic order, or give one to a crystal that really has none."], "caution": "Some of these results are doubtful; see the notes after them.", "structure": {"cell": {"a": 6.067, "c": 17.413}, "sites": [["Fe", "1a", 0, 0, 0], ["Fe", "1c", "1/3", "2/3", 0], ["Fe", "2g", 0, 0, 0.3324], ["Fe", "2i", "2/3", "1/3", 0.3326], ["Cl", "6l", 0.0219, 0.3336, 0.0785], ["Cl", "6l", 0.3331, 0.0199, 0.4107], ["Cl", "6l", 0.3337, 0.0225, 0.7462]], "relaxed_in": "r²SCAN+U+rVV10 (U = 2.5 eV on Fe)", "starting_structure": "a calculated one from the Open Quantum Materials Database"}, "values": {"conductivity_W_per_m_K": 3.4, "conductivity_by_axis_W_per_m_K": {"a": 4.7, "b": 4.7, "c": 0.86}, "isotopically_pure_conductivity_W_per_m_K": 3.4, "conductivity_in_100_nm_grains_W_per_m_K": 2.6, "conductivity_by_axis_within_one_100_nm_grain_W_per_m_K": {"a": 3.5, "b": 3.5, "c": 0.65}, "frequency_below_which_heat_is_carried_in_100_nm_grains_cm-1": {"50%": 53, "90%": 131}, "percent_of_heat_by_the_lowest_three_branches_in_100_nm_grains": 31, "lattice_thermal_diffusivity_mm2_per_s": 2.1, "isochoric_heat_capacity_MJ_per_m3_K": 1.66, "heat_carriers": {"median_free_path_nm": 25, "median_speed_km_per_s": 2.3, "median_lifetime_ps": 8.9, "percent_of_heat_capacity_that_carries_half_the_heat": 1.8}, "heat_carriers_along_the_best_direction": {"median_speed_km_per_s": 1.9, "median_lifetime_ps": 8.1, "percent_of_heat_capacity_that_carries_half_the_heat": 1.1}, "heat_carriers_along_the_worst_direction": {"median_speed_km_per_s": 1.7, "median_lifetime_ps": 14, "percent_of_heat_capacity_that_carries_half_the_heat": 0.23}, "frequency_below_which_heat_is_carried_cm-1": {"50%": 45, "90%": 105}, "percent_of_heat_by_frequency_cm-1": {"0 to 20": 10, "20 to 40": 37, "40 to 60": 18, "60 to 80": 18, "80 to 100": 6, "100 to 120": 2, "120 to 140": 3, "140 to 160": 3, "over 160": 3}, "percent_of_heat_by_branch": {"1": 13, "2": 14, "3": 6, "4": 5, "5": 14, "6": 10, "7 to 72": 38}, "modes_that_carry_the_most_heat": [{"branch": 5, "at": "q = (1/9, 0, 0)", "equivalent_wavevectors": 6, "frequency_cm-1": 32, "speed_km_per_s": 4.4, "lifetime_ps": 35, "percent_of_heat": 7.1}, {"branch": 6, "at": "q = (1/9, 0, 1/3)", "equivalent_wavevectors": 12, "frequency_cm-1": 33, "speed_km_per_s": 3.4, "lifetime_ps": 24, "percent_of_heat": 5.3}, {"branch": 2, "at": "q = (1/9, 0, 0)", "equivalent_wavevectors": 6, "frequency_cm-1": 18, "speed_km_per_s": 2.5, "lifetime_ps": 59, "percent_of_heat": 3.9}, {"branch": 1, "at": "q = (1/9, 0, 1/3)", "equivalent_wavevectors": 12, "frequency_cm-1": 20, "speed_km_per_s": 2.2, "lifetime_ps": 36, "percent_of_heat": 3.4}, {"branch": 5, "at": "q = (1/9, 0, 1/3)", "equivalent_wavevectors": 12, "frequency_cm-1": 32, "speed_km_per_s": 3.0, "lifetime_ps": 23, "percent_of_heat": 2.8}, {"branch": 2, "at": "q = (1/9, 0, 1/3)", "equivalent_wavevectors": 12, "frequency_cm-1": 20, "speed_km_per_s": 2.3, "lifetime_ps": 25, "percent_of_heat": 2.3}, {"branch": 7, "at": "q = (2/9, 0, 1/3)", "equivalent_wavevectors": 12, "frequency_cm-1": 62, "speed_km_per_s": 3.9, "lifetime_ps": 7.6, "percent_of_heat": 1.6}, {"branch": 8, "at": "q = (1/9, 0, 1/3)", "equivalent_wavevectors": 12, "frequency_cm-1": 40, "speed_km_per_s": 3.1, "lifetime_ps": 9.4, "percent_of_heat": 1.4}], "heat_capacity_weighted_anharmonic_linewidth_percent_of_frequency": 2.9, "cubic_forces_at_classical_thermal_displacements_percent_of_harmonic": 18, "four_phonon_percent_of_heat_carrying_phonons_scattering": 8, "tunnelling_percent_of_conductivity": 8}, "ground_state": {"method": "r²SCAN+U+rVV10", "program": "dft", "energy_above_hull_meV_per_atom": 0, "magnetic_order": "antiferromagnetic"}, "notes_on_the_results": {"notes": ["The conductivity would be 9% higher without four-phonon scattering, and 5% lower in the relaxation-time approximation.", "Our own correction for the longest sound waves, which phono3py's mesh samples poorly, gives 10% of the conductivity.", "The grains' walls are taken to scatter every phonon. The conductivity in grains includes 0.27 W/(m K) of tunnelling, which was calculated again with the walls' scattering added to the modes' widths. The values by axis within one grain include tunnelling.", "Tunnelling isn't calculated again for the mean values without four-phonon scattering and with one isotope of each element, but is held at 0.27 W/(m K).", "By the fitted force constants, the lowest optical mode at Γ is 20 cm⁻¹, moving the atoms mostly perpendicular to c, with 64% of its kinetic energy on Cl (33% on Cl3 and 31% on Cl2) and 36% on Fe (18% on Fe3 and 18% on Fe4); and the lowest mode of the waves that double the cell, at A, is 11 cm⁻¹, moving the atoms mostly perpendicular to c, with 65% of its kinetic energy on Cl (36% on Cl1 and 16% on Cl3) and 35% on Fe. Under 40 cm⁻¹ the fit can be off by tens of cm⁻¹, and can hide a weak instability. A mode can be low because its atoms are heavy, so these shares needn't show which atom is held most loosely.", "In its harmonic spectrum, by frozen waves, a mode at Γ or on the zone's boundary is too soft, beside the calculation's noise, to be sure of its frequency or that it's real."]}, "run_times": {"this_property": ["Drawing of randomly displaced supercells: 4 s on 4 vCPUs (AMD EPYC).", "r²SCAN+U+rVV10 single point, 34 runs (spin-polarised): from 52 s (192 atoms, 2 k-points) to 8.6 min (240 atoms, 3 k-points) on 16 vCPUs, summing to 1.9 h.", "PBEsol+U single point (48 atoms, 16 k-points, spin-polarised): 14 s on 16 vCPUs (Intel Xeon).", "PBEsol+U relaxation, 3 runs (48 atoms, spin-polarised): from 42 s (16 k-points, 2 steps) to 67 s (36 k-points, 2 steps) on 16 vCPUs (Intel Xeon), summing to 2.8 min.", "PBEsol+U single point with band energies, 2 runs (48 atoms, 36 k-points, spin-polarised): 43 s (bands at 14 k-points) and 1.7 min (bands at 27 k-points) on 16 vCPUs (Intel Xeon).", "PBEsol+U DFPT permittivity and Born charges with their ground state (48 atoms, 25 k-points, further k-points of its own for the field's response, spin-polarised): 4.1 min on 16 vCPUs (Intel Xeon).", "phono3py and FourPhonon, phonon Boltzmann transport with three-phonon scattering and randomly sampled four-phonon processes, after a fit of force constants to given forces (24 atoms, 243 three-phonon q-points): 4.8 min on 16 vCPUs (AMD EPYC).", "Together these used 35 vCPU-hours."]}}